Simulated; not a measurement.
{"what": "the Al 2p and O 1s XPS lines at a defect", "defect": "a vacancy of O", "place": "5.1 Å into the amorphous Al₂O₃ from interface 2, amorphous HfO₂ over amorphous Al₂O₃", "stack": "amorphous HfO₂ on amorphous Al₂O₃", "series": ["XPS lines: the O vacancy in a stack of amorphous HfO₂ on amorphous Al₂O₃, by its depth at interface 2, amorphous HfO₂ over amorphous Al₂O₃"], "model": "The clean cell has 250 atoms and is 11.0 × 11.0 Å in the plane. It repeats 12 Å of amorphous HfO₂ and 11 Å of amorphous Al₂O₃, with no vacuum. The periodic stack has 12 Å of amorphous HfO₂ and 11 Å of amorphous Al₂O₃, with two abrupt interfaces and no hydrogen. Both glasses were melted and quenched together, with walls to keep their cations from mixing, on the learned potential NEP89, and then annealed on the learned potential PET-MAD, while a restraint kept the layers from polarising along the normal. This one was chosen from 8 that r²SCAN relaxed, by their energies, gaps, built-in fields and odd coordinations. r²SCAN aged it by keeping whichever of 210 local disturbances lowered it, and relaxed its atoms and its period at a fixed area. It is one model of many possible local structures.", "method": "XPS binding energies by ΔSCF in VASP 6.6.1, with plane waves to 420 eV and PAW potentials, in the screened hybrid HSE06, the meta-GGA r²SCAN and the GGA PBEsol, each self-consistent. A binding energy is the total energy with one core electron taken from one atom, less the ground state's, with the atoms held. The valence electrons relax about the hole. The hole is spherical and has no spin, and the other core electrons are frozen, so there are no multiplets, spin–orbit splittings, satellites or widths. The structures were relaxed beforehand in our DFT code's HSE06. The runs have the one k-point (¼, ¼, ¼). The electron leaves the cell, and the hole's periodic images are removed by this study's own solution of Komsa and Pasquarello's model, with the layers' calculated optical permittivities. That leaves a lone hole at its nearest interface, with the thick layer on each side going on for ever, and with any layer of under 8.5 Å between them as it is. No layer has free carriers. The defect has the lowest form that a search found near its site, from starts that were built by rule or proposed by learned potentials. It's named as it was built, and its bonds show what it became. Only a few of the added and near atoms have a hole. Most near ones were picked for a bond to an added atom or for the largest change of their potential in our DFT code, so they aren't typical. Each charge has the spin that a search for lower electronic states found in our DFT code, and keeps it with the hole. Of the charges that stayed at the defect, those given are up to three that HSE06 has lowest as the Fermi level crosses the gap of amorphous HfO₂, with the one at its top, and the neutral one of a bare O vacancy. None under −4 was tried, and those over +4 only for some impurities and added protons. The defect's own images are removed by that model too, with static permittivities, and its cell is lined up with the clean stack at the far atoms. The PAW files are Al_GW, Hf_sv_GW and O. VASP's warning from BRMIX comes once, as a charged cell's run starts from neutral atoms' densities, and is harmless there. Where mixing didn't settle, a run went on by direct minimisation, and any error from FEXCP is that first try's.", "known_errors": "Against measurements, this study's HSE06 values (r²SCAN's at metals) were off on average by 0.32 eV (28.4%) in 55 shifts of atoms at interfaces or defects (with the right sign in 50 of the 51 of 0.3 eV or more), 0.33 eV (12.1%) in 16 shifts between layers (with the right sign in 16 of the 16 of 0.3 eV or more) and 0.42 eV (42% of a typical shift of 1 eV) in 38 lines counted from another element's or from a metal's Fermi level. Our marks are 25% with nine right signs in ten for each of the first two groups, and 0.5 eV for the third. By those, the first misses. Without GeO₂'s values, whose miss led us to change Ge's PAW file, the first group was 0.29 eV (26.6%) off, and the first misses. 49 more measured values have no calculated one. A measured peak's assignment to a bonding is itself often inferred, and some were measured on another shell, as Ga's and Ge's 3d. Of the shifts in the first two groups, O's 12 were 0.50 eV (32.1%) off. As a test of the frozen core, HSE06's shifts between gas molecules were set against all-electron ΔSCF in PySCF: Al 2p was, on average over 2 shifts, 0.15 eV (12%) off; O 1s was, on average over 15 shifts, 0.02 eV (1%) off. In r²SCAN, a cell of twice the area moved six shifts in three clean stacks by up to 0.04 eV (4% of a shift of 1 eV), and a 4 × 4 mesh of k-points by up to 0.01. A shift between two layers includes this model's interface dipole. Its error can only be judged from the band offsets, which have the functional's own error too. In our DFT code's HSE06 its barrier for electrons from amorphous HfO₂ into amorphous Al₂O₃, as a mean over its interfaces, is 0.35 eV (126%) under the difference of their measured barriers on Si, and has the opposite sign, so which side's band edge is the higher is probably wrong here. Over this study's defects the size checks average 0.02, 0.03 and 0.07 eV at charges 0, ±1 and ±2 (about 9, 3 and 6% of the initial-state changes), though far-reaching forms have none. At ±3 and ±4, where few have one, the correction for the defect's images averages 0.4 eV (25%). No higher charge has one, so those are the least sure. ", "notes": ["With the defect in charge +2, 6 bonds beyond the defect's own atoms have formed or broken, so the changes include a rearrangement of the stack; in a cell of twice the area, where it may have relaxed to another form, the potential at these atoms differs by up to 0.85 eV in our DFT code's HSE06."], "conventions": "A shift is positive where the binding energy is higher, and counts from a layer's mean line in the clean stack: Al 2p and O 1s from that of the amorphous Al₂O₃ and O 1s from that of the amorphous HfO₂. A mean line is that of the layer's regular inner atoms, with their mean initial state and the mean screening of up to three of them. A shift's initial-state part is that of the core's Kohn–Sham level in the ground state, and its final-state part is the rest, which comes from how the hole is screened. Where both layers have an element, each atom's shift counts from the layer in which it lies. No shift between the two layers is given, since this model's interface dipole is probably far from a real stack's. Each binding energy is calculated as a difference from the same line in a gas, and put on an absolute scale by the measured Al 2p at 79.33 eV in Al(C₅H₇O₂)₃ (as given in Schaaf, Lawrence Berkeley Laboratory preprint LBL-4176, 1975, on an old scale that is probably about 0.2 eV low) and O 1s at 539.9 eV in H₂O (as given in Huang, J. Chem. Theory Comput., 20, 7990, 2024). A shift uses no measured value. The valence edge of amorphous HfO₂ is its bulk's, at the layer's middle in the clean stack, in each functional's own bands, and a crystal's includes spin–orbit coupling. Its distance from this cell's last filled level is our DFT code's, with r²SCAN's for PBEsol. A measurement from the Fermi level is higher by that level's height over the edge. An IAO charge is an atom's charge in our DFT code's intrinsic atomic orbitals, in HSE06, without the hole. Atoms keep their numbers in the clean stack. A depth counts from the plane that divides two layers, which an interface's own atoms can lie on either side of. Interface 1 is amorphous HfO₂ under amorphous Al₂O₃. Interface 2 is amorphous HfO₂ over amorphous Al₂O₃. Added atoms follow the last. A change is an atom's binding energy with the defect, less its own in the clean stack. Places in Å count from the defect's centre, with z across the layers. A size check is what a cell of twice the area, relaxed again, would add to a line's initial-state part, going by the potential at that atom in our DFT code's HSE06. The values don't include it.", "mean_lines_of_the_clean_stack": [{"line": "O 1s", "layer": "amorphous HfO₂", "inner_atoms": 39, "of_which_a_hole_counts_in_the_mean": 3, "shift_eV": "the zero", "O 1s binding energy from the valence edge of amorphous HfO₂, eV": {"HSE06": 527.45, "r²SCAN": 528.19, "PBEsol": 528.61}, "standard_deviation_of_their_initial_state_shifts_in_PBEsol_eV": 0.29, "slope_of_the_layer's_initial_state_shifts_along_z_in_PBEsol_eV_per_nm": 0.04, "part of the line that is screening by the other layers, in the continuum model, eV": 0.04}, {"line": "Al 2p", "layer": "amorphous Al₂O₃", "inner_atoms": 23, "of_which_a_hole_counts_in_the_mean": 3, "shift_eV": "the zero", "Al 2p binding energy on a scale that puts the mean O 1s line of the amorphous Al₂O₃ at 531 eV, eV": {"HSE06": 74.7, "r²SCAN": 74.63, "PBEsol": 74.56}, "standard_deviation_of_their_initial_state_shifts_in_PBEsol_eV": 0.25, "slope_of_the_layer's_initial_state_shifts_along_z_in_PBEsol_eV_per_nm": -0.36, "part of the line that is screening by the other layers, in the continuum model, eV": -0.05}, {"line": "O 1s", "layer": "amorphous Al₂O₃", "inner_atoms": 39, "of_which_a_hole_counts_in_the_mean": 3, "shift_eV": "the zero", "standard_deviation_of_their_initial_state_shifts_in_PBEsol_eV": 0.45, "slope_of_the_layer's_initial_state_shifts_along_z_in_PBEsol_eV_per_nm": -0.36, "part of the line that is screening by the other layers, in the continuum model, eV": -0.07}], "the_same_atoms_in_the_clean_stack": [{"atom": "Al164", "place": "4.7 Å into the amorphous Al₂O₃ from interface 2", "bonds_angstrom": {"O185": 1.715, "O182": 1.738, "O186": 1.773, "O80": 1.775}, "iao_charge": 1.36, "Al 2p shift, eV": {"HSE06": -0.16, "r²SCAN": -0.19, "PBEsol": -0.15}, "parts_of_PBEsol's_shift_eV": {"initial_state": -0.19, "final_state": 0.04}}, {"atom": "O217", "place": "3.4 Å into the amorphous Al₂O₃ from interface 2", "bonds_angstrom": {"Al150": 1.775, "Al136": 1.781, "Al137": 1.807}, "bond_angles_degrees": [107, 114, 137], "iao_charge": -0.91, "O 1s shift, eV": {"HSE06": -0.02, "r²SCAN": -0.04, "PBEsol": -0.02}, "parts_of_PBEsol's_shift_eV": {"initial_state": -0.27, "final_state": 0.25}}, {"atom": "O119", "place": "4.8 Å into the amorphous Al₂O₃ from interface 1", "bonds_angstrom": {"Al153": 1.746, "Al152": 1.769}, "bond_angles_degrees": [110], "iao_charge": -0.9, "O 1s shift, eV": {"HSE06": -0.46, "r²SCAN": -0.45, "PBEsol": -0.42}, "parts_of_PBEsol's_shift_eV": {"initial_state": -0.34, "final_state": -0.08}}, {"atom": "O218", "place": "3.9 Å into the amorphous Al₂O₃ from interface 1", "bonds_angstrom": {"Al172": 1.783, "Al169": 1.785, "Al146": 1.834}, "bond_angles_degrees": [104, 119, 130], "iao_charge": -0.9, "O 1s shift, eV": {"HSE06": -0.09, "r²SCAN": -0.11, "PBEsol": -0.09}, "parts_of_PBEsol's_shift_eV": {"initial_state": -0.31, "final_state": 0.22}}], "with_the_defect": [{"charge": "+2", "net_spin_moment_mu_B": 0, "Fermi levels at which our DFT code's HSE06 has it lowest of the charges that stayed at the defect, in eV over the valence edge of amorphous HfO₂ where that layer comes nearest, in a gap of 5.55 eV": [0.0, 3.45], "place": "5.1 Å into the amorphous Al₂O₃ from interface 2", "new_bonds_angstrom": {"O76–Al146": 1.98, "O115–Al168": 2.02, "O119–Al149": 1.84, "Al138–O224": 1.82, "Al164–O217": 1.84}, "broken_bonds_angstrom": {"O76–Al138": 3.68, "Al138–O183": 2.76, "Al149–O224": 2.37}, "atoms_with_a_hole": [{"atom": "Al164", "which": "2.6 Å from the defect's centre", "place": "4.4 Å into the amorphous Al₂O₃ from interface 2", "bonds_angstrom": {"O182": 1.704, "O80": 1.741, "O186": 1.742, "O217": 1.843}, "iao_charge": 1.38, "Al 2p shift, eV": {"HSE06": 1.4, "r²SCAN": 1.36, "PBEsol": 1.29}, "parts_of_PBEsol's_shift_eV": {"initial_state": 1.3, "final_state": -0.01}, "change_eV": {"HSE06": 1.57, "r²SCAN": 1.54, "PBEsol": 1.44}, "parts_of_PBEsol's_change_eV": {"initial_state": 1.48, "final_state": -0.04}, "size_check_eV": -0.25}, {"atom": "O217", "which": "4.4 Å from the defect's centre", "place": "3.5 Å into the amorphous Al₂O₃ from interface 2", "bonds_angstrom": {"Al164": 1.843, "Al150": 1.891, "Al137": 1.898, "Al136": 1.904}, "iao_charge": -0.86, "O 1s shift, eV": {"HSE06": 2.11, "r²SCAN": 2.06, "PBEsol": 1.97}, "parts_of_PBEsol's_shift_eV": {"initial_state": 1.8, "final_state": 0.17}, "change_eV": {"HSE06": 2.13, "r²SCAN": 2.1, "PBEsol": 1.99}, "parts_of_PBEsol's_change_eV": {"initial_state": 2.07, "final_state": -0.08}, "size_check_eV": -0.17}, {"atom": "O119", "which": "3.4 Å from the defect's centre", "place": "4.7 Å into the amorphous Al₂O₃ from interface 1", "bonds_angstrom": {"Al153": 1.772, "Al152": 1.831, "Al149": 1.836}, "bond_angles_degrees": [110, 112, 135], "iao_charge": -0.89, "O 1s shift, eV": {"HSE06": 1.3, "r²SCAN": 1.28, "PBEsol": 1.21}, "parts_of_PBEsol's_shift_eV": {"initial_state": 1.05, "final_state": 0.16}, "change_eV": {"HSE06": 1.76, "r²SCAN": 1.74, "PBEsol": 1.64}, "parts_of_PBEsol's_change_eV": {"initial_state": 1.39, "final_state": 0.25}, "size_check_eV": -0.85}, {"atom": "O218", "which": "2.5 Å from the defect's centre", "place": "3.8 Å into the amorphous Al₂O₃ from interface 1", "bonds_angstrom": {"Al172": 1.76, "Al146": 1.797, "Al169": 1.834}, "bond_angles_degrees": [99, 104, 128], "iao_charge": -0.91, "O 1s shift, eV": {"HSE06": 0.51, "r²SCAN": 0.46, "PBEsol": 0.46}, "parts_of_PBEsol's_shift_eV": {"initial_state": 0.25, "final_state": 0.21}, "change_eV": {"HSE06": 0.6, "r²SCAN": 0.58, "PBEsol": 0.56}, "parts_of_PBEsol's_change_eV": {"initial_state": 0.56, "final_state": 0.0}, "size_check_eV": -0.13}], "near_atoms_angstrom": {"O76": [0.12, 1.47, -0.43], "Al139": [-0.29, 1.44, 1.23], "Al146": [1.49, 0.45, -1.44], "O174": [0.79, 0.51, 2.25], "O218": [0.02, 0.41, -2.48], "O211": [2.47, -0.52, -0.22], "Al164": [-1.33, -2.16, 0.73], "O186": [-1.3, -2.16, -1.01], "O182": [0.08, -2.12, 1.7], "O112": [-2.09, 1.57, 1.26], "Al169": [-0.71, 2.03, -2.01], "O80": [-2.48, -1.15, 1.56], "Al135": [1.0, -1.21, 2.95], "O119": [1.38, -2.65, -1.6], "Al166": [-3.31, 0.31, 1.01], "O115": [2.38, 1.9, -1.8], "Al153": [2.65, -2.3, -0.41], "O217": [-1.87, -3.65, 1.66]}, "PBEsol's initial-state changes of the near atoms' lines, with no hole, eV": {"O76 1s": 1.51, "Al139 2p": 0.75, "Al146 2p": 1.0, "O174 1s": 1.26, "O218 1s": 0.56, "O211 1s": 1.52, "Al164 2p": 1.48, "O186 1s": 1.36, "O182 1s": 1.0, "O112 1s": 1.33, "Al169 2p": 1.5, "O80 1s": 1.12, "Al135 2p": 0.65, "O119 1s": 1.39, "Al166 2p": 0.87, "O115 1s": 1.11, "Al153 2p": 1.3}}, {"charge": "0", "net_spin_moment_mu_B": 0, "Fermi levels at which our DFT code's HSE06 has it lowest of the charges that stayed at the defect, in eV over the valence edge of amorphous HfO₂ where that layer comes nearest, in a gap of 5.55 eV": [3.47, 5.55], "place": "5.1 Å into the amorphous Al₂O₃ from interface 2", "new_bonds_angstrom": {"Al139–Al164": 2.66}, "atoms_with_a_hole": [{"atom": "Al164", "which": "1.5 Å from the defect's centre", "place": "4.7 Å into the amorphous Al₂O₃ from interface 2", "bonds_angstrom": {"O182": 1.781, "O186": 1.827, "O80": 1.835, "Al139": 2.661}, "iao_charge": 0.89, "Al 2p shift, eV": {"HSE06": -1.09, "r²SCAN": -1.15, "PBEsol": -0.96}, "parts_of_PBEsol's_shift_eV": {"initial_state": -0.4, "final_state": -0.56}, "change_eV": {"HSE06": -0.93, "r²SCAN": -0.97, "PBEsol": -0.81}, "parts_of_PBEsol's_change_eV": {"initial_state": -0.21, "final_state": -0.6}, "size_check_eV": -0.05}, {"atom": "O217", "which": "4.6 Å from the defect's centre", "place": "3.4 Å into the amorphous Al₂O₃ from interface 2", "bonds_angstrom": {"Al150": 1.761, "Al136": 1.773, "Al137": 1.795}, "bond_angles_degrees": [107, 113, 139], "iao_charge": -0.91, "O 1s shift, eV": {"HSE06": -0.18, "r²SCAN": -0.19, "PBEsol": -0.18}, "parts_of_PBEsol's_shift_eV": {"initial_state": -0.46, "final_state": 0.28}, "change_eV": {"HSE06": -0.16, "r²SCAN": -0.16, "PBEsol": -0.15}, "parts_of_PBEsol's_change_eV": {"initial_state": -0.19, "final_state": 0.04}, "size_check_eV": -0.01}, {"atom": "O119", "which": "3.4 Å from the defect's centre", "place": "4.8 Å into the amorphous Al₂O₃ from interface 1", "bonds_angstrom": {"Al153": 1.739, "Al152": 1.763}, "bond_angles_degrees": [112], "iao_charge": -0.9, "O 1s shift, eV": {"HSE06": -0.5, "r²SCAN": -0.51, "PBEsol": -0.47}, "parts_of_PBEsol's_shift_eV": {"initial_state": -0.34, "final_state": -0.13}, "change_eV": {"HSE06": -0.05, "r²SCAN": -0.05, "PBEsol": -0.05}, "parts_of_PBEsol's_change_eV": {"initial_state": 0.0, "final_state": -0.05}, "size_check_eV": -0.01}, {"atom": "O218", "which": "2.4 Å from the defect's centre", "place": "3.9 Å into the amorphous Al₂O₃ from interface 1", "bonds_angstrom": {"Al172": 1.797, "Al169": 1.812, "Al146": 1.82}, "bond_angles_degrees": [101, 119, 124], "iao_charge": -0.9, "O 1s shift, eV": {"HSE06": 0.02, "r²SCAN": -0.01, "PBEsol": 0.01}, "parts_of_PBEsol's_shift_eV": {"initial_state": 0.01, "final_state": 0.0}, "change_eV": {"HSE06": 0.12, "r²SCAN": 0.1, "PBEsol": 0.1}, "parts_of_PBEsol's_change_eV": {"initial_state": 0.32, "final_state": -0.22}, "size_check_eV": 0.0}], "near_atoms_angstrom": {"Al164": [-0.77, -1.18, 0.45], "Al139": [-0.33, 1.38, 1.04], "Al146": [1.46, 0.22, -1.28], "O218": [0.04, 0.61, -2.33], "O174": [0.84, 0.56, 2.28], "O76": [-0.48, 2.41, -0.45], "O211": [2.55, -0.7, -0.14], "O186": [-1.32, -2.1, -1.03], "O182": [0.09, -2.11, 1.7], "O80": [-2.29, -1.07, 1.47], "O112": [-2.16, 1.6, 1.37], "O115": [2.32, 1.69, -1.02], "Al169": [-0.78, 2.22, -2.15], "Al135": [1.03, -1.19, 2.92], "O119": [1.38, -2.7, -1.51], "Al166": [-3.27, 0.31, 1.04], "O235": [-0.21, 2.9, 2.07], "O217": [-1.84, -3.84, 1.78]}, "PBEsol's initial-state changes of the near atoms' lines, with no hole, eV": {"Al164 2p": -0.21, "Al139 2p": -0.04, "Al146 2p": 0.29, "O218 1s": 0.32, "O174 1s": 0.11, "O76 1s": 0.14, "O211 1s": 0.37, "O186 1s": -0.15, "O182 1s": -0.12, "O80 1s": -0.3, "O112 1s": -0.13, "O115 1s": 0.02, "Al169 2p": 0.17, "Al135 2p": -0.05, "O119 1s": 0.0, "Al166 2p": -0.17, "O235 1s": -0.05}}], "agreement_of_the_functionals_on_the_changes": {"margin": 0.1, "all methods": {"on_each_atom's_sign": {"agree": 6, "disagree": 0, "too_close_to_tell": 2}, "on_each_pair's_order": {"agree": 27, "disagree": 0, "too_close_to_tell": 1}}, "r²SCAN against HSE06": {"on_each_atom's_sign": {"agree": 6, "disagree": 0, "too_close_to_tell": 2}, "on_each_pair's_order": {"agree": 28, "disagree": 0}, "mean_difference": -0.02, "mean_absolute_difference_as_percent_of_the_mean_size": 2.2, "mean_absolute_difference_in_changes_between_atoms_as_percent_of_their_mean_size": 1.3}, "PBEsol against HSE06": {"on_each_atom's_sign": {"agree": 6, "disagree": 0, "too_close_to_tell": 2}, "on_each_pair's_order": {"agree": 27, "disagree": 0, "too_close_to_tell": 1}, "mean_difference": -0.04, "mean_absolute_difference_as_percent_of_the_mean_size": 7.9, "mean_absolute_difference_in_changes_between_atoms_as_percent_of_their_mean_size": 8.0}}, "median minutes for one hole on 32 CPUs, with each functional starting from the last one's orbitals": {"PBEsol": 4.9, "r²SCAN": 4.2, "HSE06": 28.9}, "run_times": ["single points of the ground state in VASP, in PBEsol, then r²SCAN, then HSE06, 3 runs (249 to 250 atoms): 2,597 to 2,820 s each on 32 vCPUs (AMD EPYC, Intel Xeon).", "single points with a core hole in VASP, in PBEsol, then r²SCAN, then HSE06, 20 runs (249 to 250 atoms): 1,602 to 3,916 s each on 32 vCPUs (AMD EPYC, Intel Xeon)."]}